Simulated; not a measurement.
{"formula": "Lu(OH)2Cl", "space_group": "P2_1/m", "property": "dielectric response", "method": {"name": "r²SCAN perturbation theory for the field, and r²SCAN+rVV10 finite displacements for the vibrations, at 0 K", "program": "dft"}, "notes": ["Harmonic stretches of bonds to H lie several per cent above the real ones.", "Any group that turns in the real crystal, and would add to the static permittivity, is held here in one orientation.", "The indices and the reflectance, at normal incidence, hold well below the gap and above the vibrations, and the polarisability is by Clausius and Mossotti's relation. A single permittivity is a mean over directions, and the single index and the reflectance follow from the mean electronic permittivity. The principal indices are listed lowest first, and the birefringence is their spread.", "Tensors have x along a and y in the plane of a and b, and a Born tensor is that of the atom at its site's listed position, with a row for each direction of the field. An element's sites are numbered in the structure's order.", "The listed frequencies are harmonic, at Γ and transverse, with each degenerate set given once. Stability away from Γ wasn't calculated.", "The remaining notes are on the crystal's structure and ground state.", "The gap in r²SCAN+rVV10 is typically 20 to 30% too narrow, by our tests."], "values": {"static_permittivity": 9.22, "electronic_permittivity": 3.37, "ionic_permittivity": 5.86, "refractive_index": 1.83, "principal_refractive_indices": [1.785, 1.858, 1.86], "birefringence": 0.076, "reflectance_below_the_gap": 0.087, "electronic_polarisability_Å3_per_formula_unit": 7.1, "static_permittivity_tensor": [[8.59, 0, 0.33], [0, 11.8, 0], [0.33, 0, 7.3]], "electronic_permittivity_tensor": [[3.23, 0, -0.1], [0, 3.46, 0], [-0.1, 0, 3.41]], "born_charges_e": [{"site": "Lu", "mean": 3.64, "tensor": [[3.56, 0, -0.1], [0, 3.96, 0], [-0.12, 0, 3.39]]}, {"site": "O1", "mean": -1.7, "tensor": [[-1.83, 0, 0.28], [0, -1.67, 0], [0.25, 0, -1.6]]}, {"site": "O2", "mean": -1.71, "tensor": [[-1.73, 0, -0.3], [0, -1.87, 0], [-0.25, 0, -1.54]]}, {"site": "H1", "mean": 0.5, "tensor": [[0.34, 0, 0.05], [0, 0.54, 0], [0.06, 0, 0.61]]}, {"site": "H2", "mean": 0.52, "tensor": [[0.51, 0, -0.1], [0, 0.39, 0], [-0.13, 0, 0.66]]}, {"site": "Cl", "mean": -1.24, "tensor": [[-0.87, 0, 0.18], [0, -1.35, 0], [0.19, 0, -1.51]]}], "infrared_active_frequencies_cm-1": [119, 128, 191, 269, 292, 331, 368, 406, 481, 603, 756, 760, 841, 3670, 3687], "permittivity_that_each_adds": [1.03, 1.53, 1.03, 0.7, 0.54, 0.14, 0.11, 0.09, 0.06, 0.4, 0.0, 0.19, 0.02, 0.0, 0.02], "other_optical_frequencies_cm-1": [104, 105, 144, 156, 163, 209, 327, 331, 384, 397, 440, 457, 636, 757, 767, 861, 3670, 3688], "highest_polar_longitudinal_frequency_cm-1": 3713}, "structure": {"cell": {"a": 6.13, "b": 3.493, "c": 6.518, "beta": 104.91}, "sites": [["Lu", "2e", 0.2203, 0.25, 0.3927], ["O", "2e", 0.0437, 0.25, 0.6603], ["O", "2e", 0.6053, 0.25, 0.4069], ["H", "2e", 0.133, 0.25, 0.8064], ["H", "2e", 0.6269, 0.25, 0.2648], ["Cl", "2e", 0.7267, 0.25, 0.9238]], "relaxed_in": "r²SCAN+rVV10", "starting_structure": "a measured one from the Crystallography Open Database"}, "ground_state": {"method": "r²SCAN+rVV10", "program": "dft", "energy_above_hull_meV_per_atom": 0, "magnetic_order": "none"}, "notes_on_the_results": {"notes": ["Light that passes straight through the layers has indices of 1.796 and 1.860, which differ by 0.064.", "For a field straight across the layers the static permittivity is 7.30. Of the 5.86 that the ions add to the mean permittivity, 1.53 comes from the vibration at 128 cm⁻¹ (kinetic energy 84% Cl and 15% Lu), 1.03 from that at 191 cm⁻¹ (77% Cl and 19% Lu) and 1.03 from that at 119 cm⁻¹ (82% Cl and 16% Lu). The polar vibrations' mean frequency, weighted by what each adds and taken over inverse squares, is 166 cm⁻¹.", "The lowest optical vibration's kinetic energy is 90% Lu, and the highest one's 94% H.", "The structure's symmetry forbids piezoelectricity."], "on_the_method": {"known_error": "In our tests against measurements, in r²SCAN, electronic permittivities of main-group and closed-shell compounds were typically 4% too high (65 crystals), and static ones under 20 were 4% off (85, mostly measured at room temperature), but no tested crystal was molecular or hydrogen-bonded."}}, "run_times": {"this_property": ["r²SCAN+rVV10 finite-difference Γ-point phonons with their ground state (12 atoms, 72 k-points): 41 s on 16 vCPUs (AMD EPYC).", "r²SCAN DFPT permittivity and Born charges with their ground state (12 atoms, 72 k-points, further k-points of its own for the field's response): 14 s on 16 vCPUs (AMD EPYC).", "Together these used 15 vCPU-minutes."]}}